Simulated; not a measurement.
{"formula": "Ti2RhIrAs2", "space_group": "Pm", "property": "point defect", "of": {"defect": "Te on As's site", "site": ["As", "1a", 0.3745, 0, 0.1239]}, "method": {"name": "HSE06 supercell at one k-point, with the atoms held where r²SCAN left them after a search in PBEsol, and corrected for its size", "program": "VASP 6.6.1, with our DFT code for the band gap and the permittivities, and pydefect 0.10.1 for the correction"}, "notes": ["Only the nearest neighbours are listed, so longer bonds may be left out.", "The remaining notes are on the crystal's structure and ground state.", "The gap in r²SCAN is typically 20 to 30% too narrow, by our tests."], "caution": "Some of these results are doubtful; see the notes after them.", "values": {"host_band_gap_eV": 1.73, "stable_charges": [1, 0], "further_charges_may_be_stable": true, "transition_levels": [{"charges": "+1/0", "above_valence_band_eV": 1.61, "below_conduction_band_eV": 0.11}]}, "structure": {"cell": {"a": 7.2, "b": 4.158, "c": 13.784, "beta": 100.03}, "sites": [["Ti", "1a", 0, 0, 0], ["Ti", "1a", 0.2481, 0, 0.7498], ["Ti", "1a", 0.4985, 0, 0.5006], ["Ti", "1a", 0.7496, 0, 0.2486], ["Ti", "1b", 0.0017, 0.5, 0.5008], ["Ti", "1b", 0.2491, 0.5, 0.2484], ["Ti", "1b", 0.4999, 0.5, 0.0008], ["Ti", "1b", 0.7517, 0.5, 0.751], ["Rh", "1a", 0.187, 0, 0.5628], ["Rh", "1a", 0.6875, 0, 0.0615], ["Rh", "1a", 0.9373, 0, 0.8132], ["Rh", "1b", 0.1865, 0.5, 0.0616], ["Ir", "1a", 0.4375, 0, 0.3124], ["Ir", "1b", 0.4377, 0.5, 0.813], ["Ir", "1b", 0.688, 0.5, 0.5627], ["Ir", "1b", 0.9373, 0.5, 0.3127], ["As", "1a", 0.1251, 0, 0.3755], ["As", "1a", 0.3745, 0, 0.1239], ["As", "1a", 0.6256, 0, 0.8752], ["As", "1a", 0.8759, 0, 0.6259], ["As", "1b", 0.1239, 0.5, 0.875], ["As", "1b", 0.374, 0.5, 0.625], ["As", "1b", 0.6247, 0.5, 0.375], ["As", "1b", 0.8744, 0.5, 0.1241]], "relaxed_in": "r²SCAN", "starting_structure": "a calculated one from the Open Quantum Materials Database"}, "ground_state": {"method": "r²SCAN", "program": "our DFT code", "energy_above_hull_meV_per_atom": 0, "magnetic_order": "none"}, "notes_on_the_results": {"notes": ["Charges from +1 to −1 were calculated, in a supercell of 96 atoms whose images lie 11.0 Å apart. There, at one mean-value k-point, away from Γ, VASP relaxed ten defect structures with PBEsol, and then, with r²SCAN, the best at each charge that the defect held. A relaxation stops, often at its first step in the second functional, once it is predicted to gain under 4 meV more in the first or 8 meV in the second, and that gain is counted. One that runs out of steps may have up to 50 meV left. The size correction (after Kumagai and Oba) uses a static permittivity of 24. Of three sites it is on the one that is lowest at a charge of +1, by 0.01 and 0.15 eV in PBEsol. Its other charges were started only there, and on another site its levels may differ. Of the eight sites that As has, only three were calculated.", "VASP then ran HSE06 on two of the defect's structures and on the perfect cell, with the atoms held. Those are the states that were stable in r²SCAN or might become so, and the hybrid hasn't tested any other charge. The valence-band top is the perfect cell's highest level, moved by r²SCAN's step from its k-point to the true top, and the gap of 1.7 eV is HSE06's by our DFT code. These values leave out spin–orbit coupling, which narrows the ground state's gap by 0.10 eV.", "As the Fermi level rises through the gap, the defect's charge goes from +1 to 0. (+1/0) lies 1.61 eV above the valence-band top and 0.11 eV below the conduction-band bottom. No negative state was found to be stable in the gap.", "Counting from the valence-band top, the study from r²SCAN's energies, in the same gap, has (+1/0) shallow, about 0.015 eV from the conduction-band bottom by a hydrogen-like model.", "At a charge of +1, it has 3 Rh at 2.60 Å, 1 Ir at 2.62 Å and 6 Ti at 2.99 Å, where As had 3 Rh at 2.55 Å, 1 Ir at 2.56 Å and 6 Ti at 2.93 Å. At a charge of 0, with one unpaired electron and 58% of the atoms' spin on one Ti, it has 3 Rh at 2.60 Å, 1 Ir at 2.62 Å and 6 Ti at 2.99 Å, where As had 3 Rh at 2.55 Å, 1 Ir at 2.56 Å and 6 Ti at 2.93 Å.", "At a charge of 0, HSE06 leaves a force of 1.1 eV/Å, net of any in the perfect cell, on an atom, so that state might gain up to some tenths of an eV by relaxing.", "At a charge of −1 the extra electrons spread widely from each of the search's usual starting structures that settled in PBEsol, whose conduction band lies too low. So three distorted starting structures were relaxed again at a k-point where that band lies 0.06 eV higher. None gave a settled structure with those electrons localised in the gap. A DX centre isn't ruled out."], "on_the_method": {"known_error": "Twenty donors' levels were 0.13 eV from measured ones on average, but the eight deeper than 0.1 eV were 0.3 off and the worst 1.2."}}, "run_times": {"this_property": ["Our DFT code, r²SCAN single point (24 atoms, 30 k-points): 29 s on 4 vCPUs (AMD EPYC).", "Our DFT code, HSE06 single point with band energies (24 atoms, 40 k-points, bands at 4 k-points): 4.5 min on 32 vCPUs (AMD EPYC).", "Our DFT code, r²SCAN single point with band energies (24 atoms, 48 k-points, bands at 4 k-points): 16 s on 16 vCPUs (AMD EPYC).", "Our DFT code, r²SCAN DFPT Γ-point phonons, permittivity and Born charges with their ground state (24 atoms, 70 k-points, further k-points of its own for the field's response): 5.5 min on 16 vCPUs (AMD EPYC).", "pydefect, finite-size charge corrections, 10 runs: 2 to 4 s each on 4 vCPUs, summing to 30 s.", "Its runs, timed or not, include those on the perfect crystal, and the semilocal search for the defect's structures."]}}